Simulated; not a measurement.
{"property": "core-level binding energies and their shifts (XPS)", "surface": "amorphous Al₂O₃ with 7.2 OH per nm²", "species": "RuO4 (ruthenium tetroxide), adsorbed whole. Its Ru is near enough to the surface's O for a long or partial bond. It accepts 1 hydrogen bond.", "structure_from": "r²SCAN+rVV10 in our DFT code relaxed it, after a search with a learned potential. It's the lowest structure found in which the adsorbate stays whole, and its reactions, which may lead lower, weren't searched for. In that functional it lies at -0.91 eV from the clean slab and the free adsorbate.", "series": ["Core levels after adsorption of compounds of Ru on amorphous Al₂O₃ with 7.2 OH per nm², changing the ligands", "Core levels after adsorption of RuO4 on hydroxylated amorphous oxides, changing the oxide"], "slab": "The slab was cut from a glass that the learned potential PET-MAD-S 1.6 quenched from the melt, and that r²SCAN+rVV10 relaxed to zero stress. Its lower part is held, and carries three split water molecules. That potential placed the water, and annealed the slab, and r²SCAN+rVV10 then chose among several forms. Here its cell has 36 Al, 65 O, 14 H and Ru in all, on 1.11 nm², which makes 0.90 of the added species per nm². This is one patch of 1.1 nm² of one glass, whose sites differ from each other and from other patches'. The clean face is metastable, as a rearranged form of a slab of 111 atoms lies about 1.0 eV lower in r²SCAN+rVV10.", "definition": "A binding energy is the energy that takes one electron out of that atom's core shell, with the other electrons relaxed and the nuclei held, as in the main line of an X-ray photoelectron spectrum (XPS). It counts from the clean face's vacuum level, with the substrate's own lines held where they are on the clean face, as spectra are aligned in practice. A measured spectrum counts from the sample's Fermi level, and so lies several eV lower, so it's the distances between the lines here, the substrate's included, that compare with one. A shift is this line less the other, so that a positive one is a higher binding energy. Its initial-state part is the change in the depth of the shell's Kohn–Sham level without a hole, and its final-state part is the rest, which is negative where the hole is better screened. Satellites, multiplets and vibrations are left out.", "method": "Plane-wave PAW DFT in VASP 6.6.1, in r²SCAN, HSE06 and PBEsol, all on that one structure, with a cutoff of 450 eV, real-space projectors, Gaussian smearing of 0.05 eV, the Γ point, and the Coulomb kernel cut off across the vacuum. The PAW files are Al_GW, O, H and Ru. Each energy is the difference of two self-consistent total energies, with and without the hole (ΔSCF). The hole is spherical and has no spin, and the rest of the core is frozen. The runs have no spin. The electron leaves the slab. Our own classical correction turns the thin slab, with a hole in every cell, into a thick solid with one hole. It treats the hole as a charge in a layered dielectric (after Komsa and Pasquarello, Phys. Rev. Lett. 110, 095505, 2013), whose permittivity is the slab's own answer to a field in r²SCAN. With a hole the bands' fillings are held, with few or no empty bands, so VASP's warnings of too few bands and of their order are expected. The energy is minimised until a step gains under 3 meV, or for at most 16 steps (twice, if those still gain over 30), in PBEsol from the ground state's orbitals, and then in each other functional from the last one's. That aims at the state which grows out of the ground state, though where the hole pulls an empty level down, electrons can drift into it. Charges are Bader's, from critic2, and count the hole's own. They're only a rough guide to a shift, since a hole makes its atom's basin swell, and the border between two atoms of one element moves easily. So a species' gain of Bader electrons overstates what the hole draws from the slab, most of all where its atom is bonded to the surface. A bond here is a distance within about 0.4 Å of the sum of two covalent radii.", "scale": "The calculation gives only differences, so each functional is made to match one measured line of each element, which no shift depends on: Ru 3d5/2 at 280 eV from the Fermi level in ruthenium (as given by the X-Ray Data Booklet), with HSE06 made to match r²SCAN on RuCp2 gas instead; O 1s at 539.9 eV in H2O gas (as given by Ozaki et al., 2016); Al 2p3/2 at 72.7 eV from the Fermi level in aluminium (as given by Preobrajenski et al., 2021), with HSE06 made to match r²SCAN on AlCl3 gas instead. ", "known_errors": "Our lab check was on OH, water and small molecules on oxides, half of them on TiO₂. r²SCAN missed 14 measured shifts between two lines of one element in one sample by 0.30 eV on average, or 11% of their mean size (HSE06 by 0.31 eV and PBEsol by 0.29 eV), and by 1.1 at most, and had the right sign in 14 of the 14 of 0.2 eV or more. It missed 4 distances between lines of unlike elements by 0.34 eV on average, or 0.16% (HSE06 by 0.26 eV and PBEsol by 0.53 eV), and by 0.5 at most. That met our own marks. It had no case like this one, with such a species on this sort of substrate, so these values' errors may be larger. A transition metal's own line in a compound is less sure: r²SCAN missed 6 measured shifts of Ti, Cr, Fe and Co between gases by 0.45 eV on average, or 18% (HSE06 by 0.30 eV). The scale of Ru and Al is set in a metallic crystal, and carries over to other materials less well. On such scales r²SCAN's binding energies of gases were off from measurements by -0.1 to +0.1 eV for Sn, -1.2 to -0.3 eV for Ti, -1.1 to -0.3 eV for Cr, +0.3 to +0.4 eV for Fe and +0.2 to +0.9 eV for Co (at most 0.3%), and no other element was tested. A distance between such a line and another element's has that error too, and shifts between like compounds should be surer. On the molecules by which we chose the PAW files, r²SCAN's shifts differed on average from those of all-electron PySCF, whose whole core relaxes, by 0.34 eV for Ru (5%; 3 molecules; 0.07 eV in the final-state part alone), 0.03 eV for O (2%; 8 molecules; 0.05 eV in the final-state part alone) and 0.15 eV for Al (6%; 6 molecules; 0.09 eV in the final-state part alone). In tests on a few insulators and semiconductors, a line moved by 0.03 eV on average and 0.16 at most with the holes twice as far apart, at the same coverage (21 holes, in PBEsol); by 0.03 eV on average and 0.10 at most with a thicker slab (9 holes, in PBEsol); by 0.01 eV on average and 0.08 at most with a finer k-mesh (15 holes, in PBEsol); by 0.03 eV on average and 0.13 at most with a cutoff of 600 eV and exact projectors (9 holes, in r²SCAN). Between our thin slabs of one compound, the distance of the substrate's own lines from each other varies by up to about 0.4 eV (0.7 in SrTiO₃). No shift of a surface species from a free molecule was checked against measurements, and such a one also has the error of the face's vacuum level. The lines are for this coverage, and include the field of the species in the other cells. In three PBEsol tests outside metals, a quarter of the coverage moved a line by 0.14 to 0.37 eV, or 14 to 27% of the species' change to the vacuum level. A line also depends on its structure: bonds 0.02 Å shorter moved one molecule's Hf 4f by 0.22 eV.", "substrate": {"about": "Its own lines are of a hole on one atom near the clean slab's middle, which is only 5 Å under its outermost atoms, moved by their initial-state shifts to the mean of that element's atoms there.", "binding_energy_eV": {"Al 2p3/2": {"r²SCAN": 79.2, "HSE06": 79.16, "PBEsol": 78.93}, "O 1s": {"r²SCAN": 536.03, "HSE06": 535.99, "PBEsol": 536.04}}, "standard_deviation_of_those_atoms'_levels_in_r²SCAN_eV": {"Al": 0.38, "O": 0.44}, "electronic_permittivity_in_the_slab's_middle_in_r²SCAN": 2.8, "change_of_the_vacuum_level_from_the_clean_face's_in_r²SCAN_eV": 0.02}, "lines": [{"line": "Ru 3d5/2", "atom": "Ru1", "which_is": "Ru in RuO4 (which has no bond to the surface), bonded to 4 O", "atoms_like_it_with_itself": 1, "bond_lengths_ang": {"O": [1.68, 1.69, 1.69, 1.7]}, "height_over_the_clean_face's_outermost_heavy_atom_ang": 0.2, "binding_energy_eV": {"r²SCAN": null, "HSE06": null, "PBEsol": null}}, {"line": "O 1s", "atom": "O2", "which_is": "O in RuO4 (which has no bond to the surface), bonded to Ru", "atoms_like_it_with_itself": 4, "bond_lengths_ang": {"Ru": [1.69]}, "height_over_the_clean_face's_outermost_heavy_atom_ang": 0.6, "rerun": "So r²SCAN and HSE06 were run again from r²SCAN's own ground state, which stops sooner, with less of that transfer, and those are the values here. Where a transfer is real, the first value may be the better one. PBEsol's correction for the images takes the new dipole too. At first r²SCAN gave 536.43 eV.", "doubt": "Its energy was slow to settle, probably as electrons drifted into a level that the hole pulls down. So every functional's value may include some or all of that transfer, and a measured line may be split, or lie higher. The hole draws much of an electron from the slab, although its species has no bond to the surface. That state may be weak in a spectrum, whose main line would then lie higher.", "binding_energy_eV": {"r²SCAN": 536.8, "HSE06": 537.01, "PBEsol": 536.76}, "shifts": [{"from": "the substrate's own line", "eV": {"r²SCAN": 0.77, "HSE06": 1.02, "PBEsol": 0.71}, "initial-state_part_in_r²SCAN_eV": 2.59, "final-state_part_in_r²SCAN_eV": -1.82}, {"from": "free RuO4's O bonded to Ru", "eV": {"r²SCAN": -2.51, "HSE06": -2.37, "PBEsol": -2.66}, "initial-state_part_in_r²SCAN_eV": -0.64, "final-state_part_in_r²SCAN_eV": -1.87}], "in_r²SCAN": {"bader_charge_without_and_with_the_hole_e": [-0.56, -0.42], "species'_gain_of_bader_electrons_with_the_hole": 0.52, "range_of_the_like_atoms'_initial-state_shifts_from_this_one_eV": [-0.05, 0.06], "correction_for_the_hole's_images_already_included_eV": 2.8}}], "agreement_of_the_functionals": {"shifts_whose_sign_they_agree_on": 2, "shifts_whose_sign_they_disagree_on": 0, "their_mean_span": "0.29 eV, or 18% of the shifts' mean size"}, "clean_face's_top_atoms'_binding_energies_in_r²SCAN_eV": ["O bonded to H and 2 Al, 1.3 Å deep: 537.32", "O bonded to H and 2 Al, 2.4 Å deep: 537.54", "O bonded to H and Al, 0.0 Å deep: 536.31", "O bonded to H and Al, 0.5 Å deep: 537.19", "O bonded to H and 3 Al, 2.9 Å deep: 537.35", "O bonded to 3 Al, 2.8 Å deep: 535.97", "O bonded to 3 Al, 2.8 Å deep: 536.76", "O bonded to 2 Al, 2.5 Å deep: 535.84"], "structure": {"about": "In Å, with z along the outward normal. The atoms with lines are numbered, and the rest of the species and the slab's nearest atoms follow.", "cell_ang": [[10.363, 0.0, 0.0], [-0.074, 10.699, 0.0], [0.0, 0.0, 23.0]], "atoms": ["Ru1 0.00 0.00 0.00", "O2 0.17 1.63 0.41", "O -0.96 -0.85 1.09", "O 1.56 -0.64 0.15", "O -0.41 -0.29 -1.62", "H 1.84 -2.00 -1.63", "H -2.17 1.95 0.14", "Al -1.71 -0.17 -3.78", "H -0.92 1.89 -2.86", "O -2.33 1.11 -0.29", "O 0.17 0.08 -4.27", "O -1.86 1.55 -3.18", "O -3.11 -0.46 -2.59", "O -1.17 -1.85 -3.99", "O 0.47 2.37 -2.74", "O 1.83 -2.10 -2.60", "O 0.85 -3.43 -0.82", "Al 1.34 1.22 -3.71", "H -3.47 -2.40 0.07", "Al -3.36 1.13 -1.71", "H -5.63 0.44 -0.59", "H -1.24 -3.71 -1.45"]}, "run_times": ["the ground state of a slab in VASP, in PBEsol and then r²SCAN and then HSE06, with its answer to a field (116 atoms): 684 s on 16 vCPUs (AMD EPYC).", "a core hole of a slab in VASP, in PBEsol and then r²SCAN and then HSE06, 2 runs (116 atoms): 648 to 1,327 s each on 16 vCPUs (AMD EPYC).", "a core hole of a slab in VASP, in r²SCAN and then HSE06, 2 runs (116 atoms): 912 to 1,481 s each on 16 vCPUs (AMD EPYC)."]}